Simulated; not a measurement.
{"formula": "Ca2Si5N8", "space_group": "P2_1", "property": "spin–orbit splittings at the band edges", "method": {"name": "r²SCAN with spin–orbit coupling", "program": "dft", "known_error": "In our tests on 11 semiconductors with no atom heavier than tellurium, r²SCAN's split-off energies were typically 5% under the measured ones (in Carrier and Wei, arXiv:cond-mat/0403409), while its gaps are usually too narrow, and its spin splittings have had only one test against measurement (Sakano et al., arXiv:1205.3005)."}, "notes": ["The bands, and so the gap, were made self-consistent with spin–orbit coupling, with no atom moved.", "Coordinates of k are in the reciprocal axes of the conventional cell.", "The remaining notes are on the crystal's structure and ground state.", "The gap in r²SCAN is typically 20 to 30% too narrow, by our tests."], "structure": {"cell": {"a": 5.67, "b": 9.284, "c": 6.689, "beta": 91.19}, "sites": [["Ca", "2a", 0.2203, 0, 0.3962], ["Ca", "2a", 0.266, 0.3691, 0.3975], ["Si", "2a", 0.0039, 0.6923, 0.1588], ["Si", "2a", 0.2436, 0.4684, 0.9031], ["Si", "2a", 0.2565, 0.6955, 0.5604], ["Si", "2a", 0.2582, 0.9122, 0.9228], ["Si", "2a", 0.4923, 0.1848, 0.8165], ["N", "2a", 0.0075, 0.3562, 0.9729], ["N", "2a", 0.0198, 0.7314, 0.4042], ["N", "2a", 0.1915, 0.5365, 0.6752], ["N", "2a", 0.2491, 0.101, 0.9238], ["N", "2a", 0.2559, 0.5955, 0.0935], ["N", "2a", 0.3013, 0.8524, 0.6915], ["N", "2a", 0.4831, 0.1739, 0.5644], ["N", "2a", 0.4921, 0.8655, 0.0926]], "relaxed_in": "r²SCAN", "starting_structure": "a calculated one from the Open Quantum Materials Database"}, "values": {"r²SCAN_gap_without_the_coupling_eV": 3.77, "r²SCAN_gap_with_the_coupling_eV": 3.77, "valence_top_at": "near k = (0.28, 0, −0.18)", "conduction_bottom_at": "Γ", "valence_spin_splitting_meV": 2, "conduction_spin_splitting_meV": 0, "conduction_spin_splitting_coefficient_α_eV_Å": "under 0.05"}, "measured": ["Measured on Ca2Si5N8 (monoclinic, Cc): optical gap 4.44 eV.", "Measured on Ca2Si5N8 (Cc): optical gap 4.96 eV (roughly, at an unstated temperature, by diffuse reflection, on a powder)."], "ground_state": {"method": "r²SCAN", "program": "dft", "energy_above_hull_meV_per_atom": 25, "magnetic_order": "none"}, "notes_on_the_results": {"notes": ["Without the coupling, neither edge is a threefold level that lies clear of the other bands, so no split-off energy is given.", "Spins at the valence edge: the band's two branches lie 1.9 meV apart. The edge is a valley away from the k-points at which time reversal makes them meet, so it has no linear coefficient.", "Spins at the conduction edge: the band's two branches lie within 1 meV of each other. Near Γ they have no splitting that is linear in k, or one with a coefficient under 0.05 eV Å.", "The remaining notes are on the crystal's structure and ground state.", "The crystal lies 25 meV per atom above another structure of this formula, one from the Materials Project in space group Cc."]}, "run_times": {"this_property": ["r²SCAN+SOC single point with band energies (30 atoms, 36 k-points, with a search for the band edges over many further k-points): 2.1 min on 16 vCPUs (AMD EPYC)."]}}